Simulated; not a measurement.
{"series": "Bi in Si", "what_changes": "the dopant's concentration, and with it the shape of its ordered array", "about": "These values are gathered from the members' own records, and the series may have further members that aren't given here. A pair of members is compared in the methods that have both. The methods disagree on it if two put it in opposite orders, each by more than any stated margin, and it's otherwise too close to tell if one is within that margin. Signs are counted likewise. A percentage is null where the mean size is within the margin. Agreement between methods doesn't show that they're right.", "quantities": [{"quantity": "free electrons for each dopant, with holes negative", "methods_and_checks": ["Plane-wave PAW calculations in VASP 6.6.1 (our patched build) of ordered supercells with the undoped lattice, on r²SCAN's structures (with rVV10 in a layered host), with no spin–orbit coupling. Our own script unfolds their bands onto the host's."], "members": [{"member": "0.463% of the Si sites (2.3×10²⁰ cm⁻³)", "r²SCAN": 1.0, "TASK": 1.0, "LAK": 1.0}, {"member": "0.781% of the Si sites (3.9×10²⁰ cm⁻³)", "HSE06": 1.0, "r²SCAN": 1.0, "TASK": 1.0, "LAK": 1.0}, {"member": "1.56% of the Si sites (7.7×10²⁰ cm⁻³)", "note": "In TASK and LAK it mixes so much with the band that its mass is rough.", "HSE06": 1.0, "r²SCAN": 1.0, "TASK": 1.0, "LAK": 1.0}, {"member": "1.85% of the Si sites (9.2×10²⁰ cm⁻³)", "HSE06": 1.0, "r²SCAN": 1.0, "TASK": 1.0, "LAK": 1.0}, {"member": "3.12% of the Si sites (1.5×10²¹ cm⁻³)", "HSE06": 1.0, "r²SCAN": 1.0, "TASK": 1.0, "LAK": 1.0}], "agreement": {"margin": 0.15, "all methods": {"on_each_member's_sign": {"agree": 5, "disagree": 0}, "on_each_pair's_order": {"agree": 0, "disagree": 0, "too_close_to_tell": 10}}, "TASK against r²SCAN": {"on_each_member's_sign": {"agree": 5, "disagree": 0}, "on_each_pair's_order": {"agree": 0, "disagree": 0, "too_close_to_tell": 10}, "mean_difference": 0.0, "mean_absolute_difference_as_percent_of_the_mean_size": 0.0, "mean_absolute_difference_in_changes_between_members_as_percent_of_their_mean_size": null}, "LAK against r²SCAN": {"on_each_member's_sign": {"agree": 5, "disagree": 0}, "on_each_pair's_order": {"agree": 0, "disagree": 0, "too_close_to_tell": 10}, "mean_difference": 0.0, "mean_absolute_difference_as_percent_of_the_mean_size": 0.0, "mean_absolute_difference_in_changes_between_members_as_percent_of_their_mean_size": null}, "HSE06 against r²SCAN": {"on_each_member's_sign": {"agree": 4, "disagree": 0}, "on_each_pair's_order": {"agree": 0, "disagree": 0, "too_close_to_tell": 6}, "mean_difference": 0.0, "mean_absolute_difference_as_percent_of_the_mean_size": 0.0, "mean_absolute_difference_in_changes_between_members_as_percent_of_their_mean_size": null}}}, {"quantity": "the change in the gap between the host's band edges, at the undoped lattice, in eV", "methods_and_checks": ["Plane-wave PAW calculations in VASP 6.6.1 (our patched build) of ordered supercells with the undoped lattice, on r²SCAN's structures (with rVV10 in a layered host), with no spin–orbit coupling. Our own script unfolds their bands onto the host's. None of these functionals has the carriers' dynamical screening, which narrows a real doped crystal's gap, and only the hybrid has part of their exchange. The gap's narrowing by carriers missed our check: for Si in β-Ga₂O₃ and Zn in GaAs, HSE06 gave only about 12% of that inferred from measurements, and the meta-GGAs about 5%. For 11 isovalent dopants in tetrahedral hosts and In₂O₃, HSE06's change of gap, with the lattice free, always had the measured sign, and a median error of 0.02 eV, or 18% (15 to 34% in the meta-GGAs). It missed our check on the differences between one host's dopants. The array's shape matters. For 147 dopants in two shapes of cell, scaled to one concentration, r²SCAN's change of gap differed by a median of 0.012 eV (28% of it), and for one in ten by over 0.04 eV, or more than its own size. The edges are the host's own, at Γ and at 0.83 of the way from Γ to X, and each is the mean of any states that the dopant splits, at one k-point of the cell. Its own states, a split-off one or another valley may lie further into the gap."], "members": [{"member": "0.463% of the Si sites (2.3×10²⁰ cm⁻³)", "r²SCAN": -0.02, "TASK": -0.029, "LAK": -0.026}, {"member": "0.781% of the Si sites (3.9×10²⁰ cm⁻³)", "HSE06": -0.045, "r²SCAN": -0.031, "TASK": -0.047, "LAK": -0.04}, {"member": "1.56% of the Si sites (7.7×10²⁰ cm⁻³)", "note": "In TASK and LAK it mixes so much with the band that its mass is rough.", "HSE06": -0.082, "r²SCAN": -0.058, "TASK": -0.089, "LAK": -0.075}, {"member": "1.85% of the Si sites (9.2×10²⁰ cm⁻³)", "HSE06": -0.09, "r²SCAN": -0.06, "TASK": -0.091, "LAK": -0.079}, {"member": "3.12% of the Si sites (1.5×10²¹ cm⁻³)", "HSE06": -0.167, "r²SCAN": -0.113, "TASK": -0.171, "LAK": -0.144}], "agreement": {"margin": 0.01, "all methods": {"on_each_member's_sign": {"agree": 5, "disagree": 0}, "on_each_pair's_order": {"agree": 9, "disagree": 0, "too_close_to_tell": 1}}, "TASK against r²SCAN": {"on_each_member's_sign": {"agree": 5, "disagree": 0}, "on_each_pair's_order": {"agree": 9, "disagree": 0, "too_close_to_tell": 1}, "mean_difference": -0.029, "mean_absolute_difference_as_percent_of_the_mean_size": 51.4, "mean_absolute_difference_in_changes_between_members_as_percent_of_their_mean_size": 52.6}, "LAK against r²SCAN": {"on_each_member's_sign": {"agree": 5, "disagree": 0}, "on_each_pair's_order": {"agree": 9, "disagree": 0, "too_close_to_tell": 1}, "mean_difference": -0.0164, "mean_absolute_difference_as_percent_of_the_mean_size": 29.1, "mean_absolute_difference_in_changes_between_members_as_percent_of_their_mean_size": 27.9}, "HSE06 against r²SCAN": {"on_each_member's_sign": {"agree": 4, "disagree": 0}, "on_each_pair's_order": {"agree": 5, "disagree": 0, "too_close_to_tell": 1}, "mean_difference": -0.0305, "mean_absolute_difference_as_percent_of_the_mean_size": 46.6, "mean_absolute_difference_in_changes_between_members_as_percent_of_their_mean_size": 50.8}}}, {"quantity": "the change in the gap once the lattice is free, in eV", "methods_and_checks": ["Plane-wave PAW calculations in VASP 6.6.1 (our patched build) of ordered supercells with the undoped lattice, on r²SCAN's structures (with rVV10 in a layered host), with no spin–orbit coupling. Our own script unfolds their bands onto the host's. None of these functionals has the carriers' dynamical screening, which narrows a real doped crystal's gap, and only the hybrid has part of their exchange. The gap's narrowing by carriers missed our check: for Si in β-Ga₂O₃ and Zn in GaAs, HSE06 gave only about 12% of that inferred from measurements, and the meta-GGAs about 5%. For 11 isovalent dopants in tetrahedral hosts and In₂O₃, HSE06's change of gap, with the lattice free, always had the measured sign, and a median error of 0.02 eV, or 18% (15 to 34% in the meta-GGAs). It missed our check on the differences between one host's dopants. The array's shape matters. For 147 dopants in two shapes of cell, scaled to one concentration, r²SCAN's change of gap differed by a median of 0.012 eV (28% of it), and for one in ten by over 0.04 eV, or more than its own size. The edges are the host's own, at Γ and at 0.83 of the way from Γ to X, and each is the mean of any states that the dopant splits, at one k-point of the cell. Its own states, a split-off one or another valley may lie further into the gap. To that is added the undoped host's change of gap, in r²SCAN, under the strain that would free the doped cell."], "members": [{"member": "0.463% of the Si sites (2.3×10²⁰ cm⁻³)", "r²SCAN": -0.015, "TASK": -0.024, "LAK": -0.02}, {"member": "0.781% of the Si sites (3.9×10²⁰ cm⁻³)", "HSE06": -0.036, "r²SCAN": -0.022, "TASK": -0.038, "LAK": -0.031}, {"member": "1.56% of the Si sites (7.7×10²⁰ cm⁻³)", "note": "In TASK and LAK it mixes so much with the band that its mass is rough.", "HSE06": -0.064, "r²SCAN": -0.04, "TASK": -0.071, "LAK": -0.057}, {"member": "1.85% of the Si sites (9.2×10²⁰ cm⁻³)", "HSE06": -0.069, "r²SCAN": -0.039, "TASK": -0.069, "LAK": -0.057}, {"member": "3.12% of the Si sites (1.5×10²¹ cm⁻³)", "HSE06": -0.131, "r²SCAN": -0.076, "TASK": -0.134, "LAK": -0.107}], "agreement": {"margin": 0.01, "all methods": {"on_each_member's_sign": {"agree": 5, "disagree": 0}, "on_each_pair's_order": {"agree": 8, "disagree": 0, "too_close_to_tell": 2}}, "TASK against r²SCAN": {"on_each_member's_sign": {"agree": 5, "disagree": 0}, "on_each_pair's_order": {"agree": 8, "disagree": 0, "too_close_to_tell": 2}, "mean_difference": -0.0288, "mean_absolute_difference_as_percent_of_the_mean_size": 75.0, "mean_absolute_difference_in_changes_between_members_as_percent_of_their_mean_size": 80.7}, "LAK against r²SCAN": {"on_each_member's_sign": {"agree": 5, "disagree": 0}, "on_each_pair's_order": {"agree": 8, "disagree": 0, "too_close_to_tell": 2}, "mean_difference": -0.016, "mean_absolute_difference_as_percent_of_the_mean_size": 41.7, "mean_absolute_difference_in_changes_between_members_as_percent_of_their_mean_size": 43.6}, "HSE06 against r²SCAN": {"on_each_member's_sign": {"agree": 4, "disagree": 0}, "on_each_pair's_order": {"agree": 5, "disagree": 0, "too_close_to_tell": 1}, "mean_difference": -0.0308, "mean_absolute_difference_as_percent_of_the_mean_size": 69.5, "mean_absolute_difference_in_changes_between_members_as_percent_of_their_mean_size": 79.1}}}, {"quantity": "the Fermi level's depth into the conduction band, in eV", "methods_and_checks": ["Plane-wave PAW calculations in VASP 6.6.1 (our patched build) of ordered supercells with the undoped lattice, on r²SCAN's structures (with rVV10 in a layered host), with no spin–orbit coupling. Our own script unfolds their bands onto the host's. The rise of the absorption edge, or of the Fermi level over the valence edge, missed our check: for 10 donors in oxides and GaN, HSE06's was always above the measured one, by a median of 0.24 eV, or 82%, and the meta-GGAs' by 0.23 to 0.29 eV. It had the right order in 39 of the 41 pairs of one lab's samples that differ by over 0.05 eV. Between two shapes of cell, for 120 donors and acceptors in r²SCAN, the dopant's effect on the Fermi level differed by a median of 0.006 eV (2% of its depth), and for one in ten by over 0.04 eV (9%). Its effect on the mass differed by under 4% of the mass for nine in ten."], "members": [{"member": "0.463% of the Si sites (2.3×10²⁰ cm⁻³)", "r²SCAN": 0.121, "TASK": 0.127, "LAK": 0.119}, {"member": "0.781% of the Si sites (3.9×10²⁰ cm⁻³)", "HSE06": 0.159, "r²SCAN": 0.156, "TASK": 0.157, "LAK": 0.148}, {"member": "1.56% of the Si sites (7.7×10²⁰ cm⁻³)", "note": "In TASK and LAK it mixes so much with the band that its mass is rough.", "HSE06": 0.226, "r²SCAN": 0.221, "TASK": 0.226, "LAK": 0.213}, {"member": "1.85% of the Si sites (9.2×10²⁰ cm⁻³)", "HSE06": 0.27, "r²SCAN": 0.259, "TASK": 0.27, "LAK": 0.254}, {"member": "3.12% of the Si sites (1.5×10²¹ cm⁻³)", "HSE06": 0.402, "r²SCAN": 0.385, "TASK": 0.429, "LAK": 0.385}], "agreement": {"margin": 0.03, "all methods": {"on_each_member's_sign": {"agree": 5, "disagree": 0}, "on_each_pair's_order": {"agree": 9, "disagree": 0, "too_close_to_tell": 1}}, "TASK against r²SCAN": {"on_each_member's_sign": {"agree": 5, "disagree": 0}, "on_each_pair's_order": {"agree": 9, "disagree": 0, "too_close_to_tell": 1}, "mean_difference": 0.0134, "mean_absolute_difference_as_percent_of_the_mean_size": 5.9, "mean_absolute_difference_in_changes_between_members_as_percent_of_their_mean_size": 14.6}, "LAK against r²SCAN": {"on_each_member's_sign": {"agree": 5, "disagree": 0}, "on_each_pair's_order": {"agree": 9, "disagree": 0, "too_close_to_tell": 1}, "mean_difference": -0.0046, "mean_absolute_difference_as_percent_of_the_mean_size": 2.0, "mean_absolute_difference_in_changes_between_members_as_percent_of_their_mean_size": 3.5}, "HSE06 against r²SCAN": {"on_each_member's_sign": {"agree": 4, "disagree": 0}, "on_each_pair's_order": {"agree": 6, "disagree": 0}, "mean_difference": 0.009, "mean_absolute_difference_as_percent_of_the_mean_size": 3.5, "mean_absolute_difference_in_changes_between_members_as_percent_of_their_mean_size": 6.6}}}, {"quantity": "the electrons' optical mass, in free electron masses", "methods_and_checks": ["Plane-wave PAW calculations in VASP 6.6.1 (our patched build) of ordered supercells with the undoped lattice, on r²SCAN's structures (with rVV10 in a layered host), with no spin–orbit coupling. Our own script unfolds their bands onto the host's. The masses missed our check against measured plasma energies: for 10 pairs of host and dopant, HSE06's median error was 32%, and the meta-GGAs' 19 to 34%. In HSE06, Mo in In₂O₃ got no mass, and counts as a miss. P in Ge was within 1%, Sn in In₂O₃ about 10% too light, C in GaAs 45% too heavy, and Nb in SrTiO₃ 65% too light. Two labs' masses for Al in ZnO themselves differ by a factor of 1.8. Between two shapes of cell, for 120 donors and acceptors in r²SCAN, the dopant's effect on the Fermi level differed by a median of 0.006 eV (2% of its depth), and for one in ten by over 0.04 eV (9%). Its effect on the mass differed by under 4% of the mass for nine in ten."], "members": [{"member": "0.463% of the Si sites (2.3×10²⁰ cm⁻³)", "r²SCAN": 0.321, "TASK": 0.315, "LAK": 0.338}, {"member": "0.781% of the Si sites (3.9×10²⁰ cm⁻³)", "HSE06": 0.33, "r²SCAN": 0.336, "TASK": 0.319, "LAK": 0.343}, {"member": "1.56% of the Si sites (7.7×10²⁰ cm⁻³)", "note": "In TASK and LAK it mixes so much with the band that its mass is rough.", "HSE06": 0.346, "r²SCAN": 0.36, "TASK": 0.352, "LAK": 0.379}, {"member": "1.85% of the Si sites (9.2×10²⁰ cm⁻³)", "HSE06": 0.353, "r²SCAN": 0.364, "TASK": 0.358, "LAK": 0.385}, {"member": "3.12% of the Si sites (1.5×10²¹ cm⁻³)", "HSE06": 0.346, "r²SCAN": 0.362, "TASK": 0.35, "LAK": 0.38}], "agreement": {"margin": 0.03, "all methods": {"on_each_member's_sign": {"agree": 5, "disagree": 0}, "on_each_pair's_order": {"agree": 3, "disagree": 0, "too_close_to_tell": 7}}, "TASK against r²SCAN": {"on_each_member's_sign": {"agree": 5, "disagree": 0}, "on_each_pair's_order": {"agree": 3, "disagree": 0, "too_close_to_tell": 7}, "mean_difference": -0.0098, "mean_absolute_difference_as_percent_of_the_mean_size": 2.8, "mean_absolute_difference_in_changes_between_members_as_percent_of_their_mean_size": null}, "LAK against r²SCAN": {"on_each_member's_sign": {"agree": 5, "disagree": 0}, "on_each_pair's_order": {"agree": 3, "disagree": 0, "too_close_to_tell": 7}, "mean_difference": 0.0164, "mean_absolute_difference_as_percent_of_the_mean_size": 4.7, "mean_absolute_difference_in_changes_between_members_as_percent_of_their_mean_size": null}, "HSE06 against r²SCAN": {"on_each_member's_sign": {"agree": 4, "disagree": 0}, "on_each_pair's_order": {"agree": 0, "disagree": 0, "too_close_to_tell": 6}, "mean_difference": -0.0118, "mean_absolute_difference_as_percent_of_the_mean_size": 3.3, "mean_absolute_difference_in_changes_between_members_as_percent_of_their_mean_size": null}}}, {"quantity": "the electrons' optical mass over that of the undoped host's rigid bands with as many, less one, in %", "methods_and_checks": ["Plane-wave PAW calculations in VASP 6.6.1 (our patched build) of ordered supercells with the undoped lattice, on r²SCAN's structures (with rVV10 in a layered host), with no spin–orbit coupling. Our own script unfolds their bands onto the host's. Between two shapes of cell, for 120 donors and acceptors in r²SCAN, the dopant's effect on the Fermi level differed by a median of 0.006 eV (2% of its depth), and for one in ten by over 0.04 eV (9%). Its effect on the mass differed by under 4% of the mass for nine in ten."], "members": [{"member": "0.463% of the Si sites (2.3×10²⁰ cm⁻³)", "r²SCAN": 6.0, "TASK": 8.0, "LAK": 8.0}, {"member": "0.781% of the Si sites (3.9×10²⁰ cm⁻³)", "HSE06": 0.0, "r²SCAN": 1.0, "TASK": 1.0, "LAK": 2.0}, {"member": "1.56% of the Si sites (7.7×10²⁰ cm⁻³)", "note": "In TASK and LAK it mixes so much with the band that its mass is rough.", "HSE06": -1.0, "r²SCAN": 0.0, "TASK": 2.0, "LAK": 2.0}, {"member": "1.85% of the Si sites (9.2×10²⁰ cm⁻³)", "HSE06": 0.0, "r²SCAN": 1.0, "TASK": 2.0, "LAK": 2.0}, {"member": "3.12% of the Si sites (1.5×10²¹ cm⁻³)", "HSE06": -3.0, "r²SCAN": -1.0, "TASK": -2.0, "LAK": -2.0}], "agreement": {"margin": 8.0, "all methods": {"on_each_member's_sign": {"agree": 0, "disagree": 0, "too_close_to_tell": 5}, "on_each_pair's_order": {"agree": 0, "disagree": 0, "too_close_to_tell": 10}}, "TASK against r²SCAN": {"on_each_member's_sign": {"agree": 0, "disagree": 0, "too_close_to_tell": 5}, "on_each_pair's_order": {"agree": 0, "disagree": 0, "too_close_to_tell": 10}, "mean_difference": 0.8, "mean_absolute_difference_as_percent_of_the_mean_size": null, "mean_absolute_difference_in_changes_between_members_as_percent_of_their_mean_size": null}, "LAK against r²SCAN": {"on_each_member's_sign": {"agree": 0, "disagree": 0, "too_close_to_tell": 5}, "on_each_pair's_order": {"agree": 0, "disagree": 0, "too_close_to_tell": 10}, "mean_difference": 1.0, "mean_absolute_difference_as_percent_of_the_mean_size": null, "mean_absolute_difference_in_changes_between_members_as_percent_of_their_mean_size": null}, "HSE06 against r²SCAN": {"on_each_member's_sign": {"agree": 0, "disagree": 0, "too_close_to_tell": 4}, "on_each_pair's_order": {"agree": 0, "disagree": 0, "too_close_to_tell": 6}, "mean_difference": -1.25, "mean_absolute_difference_as_percent_of_the_mean_size": null, "mean_absolute_difference_in_changes_between_members_as_percent_of_their_mean_size": null}}}, {"quantity": "the lattice's mean linear strain over the dopants' density, in Å³", "methods_and_checks": ["r²SCAN in VASP 6.6.1 (our patched build): the stress of an ordered supercell, relaxed at the undoped lattice, over the host's stiffness. Against measured lattices, for 17 dopants in Si, Ge, diamond, GaAs, GaSb and two oxides, the median error in the strain over the dopants' density was 0.25 Å³, or 9%, with every sign right, which passed our check. In those oxides, Nb's in SrTiO₃ was 1% too large, and Sn's in In₂O₃ 37% too small. It has no layered host."], "members": [{"member": "0.463% of the Si sites (2.3×10²⁰ cm⁻³)", "r²SCAN": 4.43}, {"member": "0.781% of the Si sites (3.9×10²⁰ cm⁻³)", "r²SCAN": 4.53}, {"member": "1.56% of the Si sites (7.7×10²⁰ cm⁻³)", "note": "In TASK and LAK it mixes so much with the band that its mass is rough.", "r²SCAN": 4.56}, {"member": "1.85% of the Si sites (9.2×10²⁰ cm⁻³)", "r²SCAN": 4.6}, {"member": "3.12% of the Si sites (1.5×10²¹ cm⁻³)", "r²SCAN": 4.61}]}]}